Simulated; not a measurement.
{"kind": "a ferroelectric domain wall's energy and its barrier to moving", "material": "BeO", "phase": "wurtzite (P6₃mc), whose non-polar parent has flat hexagonal layers. That phase is assumed, and needn't be the stable one, nor switch in practice", "condition": "on its own relaxed lattice", "wall": "180° wall on (11-20), the armchair inversion boundary", "method": "Plane-wave PAW DFT at 0 K, with no applied field and no zero-point energy, in our DFT code, whose builds are named with the runs below. The main method is r²SCAN+rVV10, on whose forces the structures were relaxed. The periodic cell has 60 sites and two walls, and is 20 Å long. Its first two vectors are the single domain's, and its third was free. The two domains were joined at a plane and relaxed, from 3 starts. The learned potential PET-MAD then relaxed 15 shaken or shifted copies of one wall, and found no other low form that passed our tests. The step is a climbing elastic band of 7 images, on which one wall moves by 1.34 Å to its next like place, everywhere at once. PET-MAD relaxed 4 starting paths, and DFT 1 of them, with steps that the potential proposed. All that was done again in r²SCAN and PBEsol, each from its own relaxed crystal. The values in LDA and HSE06 are single points on the main method's structures, stretched to each one's own lattice, which tend to agree better than separate relaxations would. Our DFT code's energies are on a 4×4×1 k-mesh through Γ, where the relaxations had it shifted, at a cutoff of 540 eV (510 in HSE06). Its search for lower electronic states was on for each of those points, which were closed shells, without spin. A real wall moves far more easily, by small nuclei and with the help of heat.", "numerical_checks": "In a few early wurtzites and PbTiO₃, VASP's wall energies and barriers on the same structures lay within 3% of these. In 19 walls a search three times as wide changed no energy by over 0.1%, and lowered no barrier by over 3.4 mJ/m² (7%). In short cells of 17 wurtzites and PbTiO₃ the RPA's wall energies lay 3 to 14% over r²SCAN's, and its barriers within 9%. In AgI, CuI and CuBr its energies were 25 to 290% higher, and its barriers up to 41%. In nine fluorites its energies lay within 3%, but for the Pbca wall's, which were about 10 mJ/m² (35 to 71%) lower, and its barriers were up to 54% higher. In longer cells GaN's values moved by under 1%, and the energy and barrier of PbTiO₃'s 90° wall by 1.5 and 11%.", "series": ["Domain walls in BeO, on its own relaxed lattice, changing the wall", "The 180° wall on (11-20), the armchair inversion boundary, in bulk BeO that is strained across its polar axis, changing the biaxial strain", "The 180° wall on (11-20), the armchair inversion boundary, in crystals of the wurtzite family on their own lattices, changing the crystal"], "lab_check": "No measured barrier or binding energy was found, nor any directly measured wall energy, so those are unchecked. The main method met five of six marks on walls' structure and gap, which were set beforehand. At GaN's (10-10) wall one domain's Ga layers lie 7.5 pm along c from the other's N layers, against a measured 8 ± 1 (7% less), and the wall expands by 4.7 pm, against 0 ± 4, which is the miss (1.7% of the planes' spacing; Labat et al., doi:10.1021/acsnano.5b03857). That plane is lower than (11-20), as is seen. The gap there is unchanged within 0.4%, where luminescence suggests a fall of 0.55% (arXiv:1607.04036). That met its mark only barely, so small changes of a gap shouldn't be trusted. In GaN with 31% Sc, the steps between facing columns are 2% larger for the metals, and 15% smaller for N, than those imaged in a film that its authors modelled at that share (arXiv:2312.08645).", "wall_energy_mJ_per_m2": {"r²SCAN+rVV10": 262.6, "r²SCAN": 245.8, "PBEsol": 255.3, "LDA": 285.8, "HSE06": 237.0}, "barrier_to_one_step_mJ_per_m2": {"r²SCAN+rVV10": 297.9, "r²SCAN": 295.1, "PBEsol": 281.6, "LDA": 307.1, "HSE06": 296.6}, "agreement": "The methods agree on the sign of the wall's energy, and span 17% of the largest value. The methods agree on the sign of the barrier, and span 8% of the largest value.", "frame": "The wall lies in the xy plane, with the domain A above it and B below, and a step moves it upwards, so that B grows. From the non-polar parent, A's cations are shifted against its anions towards +x, and B's towards −x, and at a 90° wall both towards +z as well. A row is a line of atoms along x.", "in_r²SCAN+rVV10": {"single_domain": {"lattice_Å": {"a": 2.687, "c": 4.364}, "change_of_polarisation_as_the_wall_passes_by_Berry_phases_µC_per_cm2": 248.6}, "expansion_across_the_wall_pm": 3, "offset_of_A's_cation_lattice_from_B's_along_x_and_y_pm": [70, 0], "rows_across_the_wall": {"columns": "element, height above the wall (Å), shift along x (Å) from the middle of its three anions in the basal plane and the two along c", "rows": ["Be -4.7 -0.533", "Be -4.7 -0.533", "Be -3.4 -0.535", "Be -3.4 -0.535", "Be -2.0 -0.538", "Be -2.0 -0.538", "Be -0.7 -0.454", "Be -0.7 -0.454", "Be 0.7 0.454", "Be 0.7 0.454", "Be 2.0 0.538", "Be 2.0 0.538", "Be 3.4 0.535", "Be 3.4 0.535", "Be 4.7 0.534", "Be 4.7 0.534"]}, "bonds_and_charges": {"about": "An ion's neighbours are the counter-ions within 1.27 times the mean of its three shortest bonds.", "in_a_domain": {"Be": {"ions_by_number_of_neighbours": {"4": 2}, "shortest_mean_longest_bond_Å": [1.64, 1.643, 1.648], "least_and_most_Bader_charge": [1.76, 1.76]}, "O": {"least_and_most_Bader_charge": [-1.76, -1.76]}}, "within_2.9_Å_of_the_wall": {"Be": {"ions_by_number_of_neighbours": {"4": 8}, "shortest_mean_longest_bond_Å": [1.606, 1.635, 1.657], "least_and_most_Bader_charge": [1.76, 1.76]}, "O": {"least_and_most_Bader_charge": [-1.76, -1.76]}}, "the_same_at_the_top_of_the_step": {"Be": {"ions_by_number_of_neighbours": {"3": 1, "4": 7}, "shortest_mean_longest_bond_Å": [1.579, 1.63, 1.706], "least_and_most_Bader_charge": [1.76, 1.76]}, "O": {"least_and_most_Bader_charge": [-1.77, -1.74]}}}, "step": {"wall's_area_in_the_cell_Å2": 20.3, "images'_energies_meV": [0, 145, 331, 378, 295, 378, 329, 145, 0], "share_of_the_step's_dipole_by_formal_charges": [0.0, 0.11, 0.23, 0.32, 0.5, 0.68, 0.77, 0.89, 1.0], "furthest_move": "Be, by 0.68 Å", "order": "The cell's 2 moving rows go one after another.", "field_that_would_tilt_every_image_below_the_start_to_first_order_MV_per_cm": 33.0}}, "in_r²SCAN": {"lattice_Å": {"a": 2.691, "c": 4.37}, "change_of_polarisation_as_the_wall_passes_by_Berry_phases_µC_per_cm2": 247.8}, "in_PBEsol": {"lattice_Å": {"a": 2.692, "c": 4.371}, "change_of_polarisation_as_the_wall_passes_by_Berry_phases_µC_per_cm2": 247.4}, "band_edges": {"about": "On the k-mesh, with the potentials lined up in the middles of the domains.", "r²SCAN+rVV10": {"gap_of_a_single_domain_eV": 8.545, "gap_of_the_cell_with_walls_eV": 8.439, "shifts_of_its_valence_and_conduction_edges_eV": [0.08, -0.02]}, "HSE06": {"gap_of_a_single_domain_eV": 9.652, "gap_of_the_cell_with_walls_eV": 9.555, "shifts_of_its_valence_and_conduction_edges_eV": [0.08, -0.02]}}, "structure_in_r²SCAN+rVV10": {"about": "The atoms within 5.5 Å of the plane where the domains were joined, in Å.", "cell": [[4.364, 0.0, 0.0], [0.0, 4.654, 0.0], [0.0, 2.327, 20.202]], "atoms": ["Be -0.437 3.801 -4.712", "Be 1.745 0.700 -4.712", "O 0.096 0.698 -4.712", "O 2.279 3.802 -4.712", "Be -0.438 1.475 -3.370", "Be 1.745 3.026 -3.370", "O 0.096 3.026 -3.369", "O 2.279 1.474 -3.369", "Be -0.440 3.803 -2.020", "Be 1.742 0.697 -2.020", "O 0.100 0.695 -2.023", "O 2.282 3.805 -2.023", "Be -0.431 1.495 -0.708", "Be 1.751 3.005 -0.708", "O 0.094 3.013 -0.703", "O 2.276 1.487 -0.703", "Be 0.257 3.822 0.713", "Be 2.439 0.678 0.713", "O -0.268 0.686 0.708", "O 1.914 3.814 0.708", "Be 0.265 1.476 2.025", "Be 2.448 3.024 2.025", "O -0.274 3.022 2.029", "O 1.908 1.478 2.029", "Be 0.263 3.802 3.375", "Be 2.445 0.699 3.376", "O -0.271 0.699 3.374", "O 1.912 3.801 3.374", "Be 0.263 1.474 4.717", "Be 2.445 3.026 4.717", "O -0.271 3.026 4.717", "O 1.911 1.475 4.717"]}, "run_times": ["r²SCAN+rVV10 relaxation of the unit cell in our DFT code, with starts or steps proposed by the learned potential PET-MAD, and its Berry phases (4 atoms): 26 s on 8 vCPUs (AMD EPYC).", "r²SCAN+rVV10 relaxations and elastic bands of a clean wall in our DFT code, with starts or steps proposed by the learned potential PET-MAD (60 atoms): 182 s on 16 vCPUs (AMD EPYC).", "r²SCAN+rVV10 single points in our DFT code, with a search for lower electronic states (60 atoms): 17 s on 16 vCPUs (AMD EPYC).", "LDA relaxation of the unit cell in our DFT code, with starts or steps proposed by the learned potential PET-MAD, and its Berry phases (4 atoms): 32 s on 8 vCPUs (AMD EPYC).", "LDA single points in our DFT code, with a search for lower electronic states (60 atoms): 14 s on 16 vCPUs (AMD EPYC).", "HSE06 relaxation of the unit cell in our DFT code, with starts or steps proposed by the learned potential PET-MAD (4 atoms): 17 s on 8 vCPUs (AMD EPYC).", "HSE06 single points in our DFT code, with a search for lower electronic states (60 atoms): 16 s on one H200.", "r²SCAN relaxation of the unit cell in our DFT code, with starts or steps proposed by the learned potential PET-MAD, and its Berry phases (4 atoms): 28 s on 8 vCPUs (AMD EPYC).", "r²SCAN relaxations and elastic bands of a clean wall in our DFT code, with starts or steps proposed by the learned potential PET-MAD (60 atoms): 186 s on 16 vCPUs (AMD EPYC).", "r²SCAN single points in our DFT code, with a search for lower electronic states (60 atoms): 14 s on 16 vCPUs (AMD EPYC).", "PBEsol relaxation of the unit cell in our DFT code, with starts or steps proposed by the learned potential PET-MAD, and its Berry phases (4 atoms): 27 s on 8 vCPUs (AMD EPYC).", "PBEsol relaxations and elastic bands of a clean wall in our DFT code, with starts or steps proposed by the learned potential PET-MAD (60 atoms): 175 s on 16 vCPUs (AMD EPYC).", "PBEsol single points in our DFT code, with a search for lower electronic states (60 atoms): 11 s on 16 vCPUs (AMD EPYC)."]}